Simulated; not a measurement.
{"formula": "Cd4ZnTe5", "space_group": "R3m", "property": "point defect", "of": {"defect": "Zn on Cd's site", "site": ["Cd", "3a", 0, 0, 0]}, "method": {"name": "r²SCAN+rVV10 supercell at one k-point, searched from several starting structures in PBEsol, corrected for its size, and set against HSE06's band edges", "program": "VASP 6.6.1, with our DFT code for the band edges and the permittivity, and pydefect 0.10.1 for the correction", "known_error": "This sort of defect wasn't checked systematically, but donors' levels deeper than 0.1 eV were 0.4 eV from measured ones on average, and anion vacancies' 0.6 eV; formation energies were 0.5 eV off for Schottky and Frenkel pairs, nearly all in halides, and a like calculation of neutral oxygen vacancies was 0.8 eV off."}, "notes": ["Charges from +2 to −2 were calculated, in a supercell of 70 atoms whose images lie 12.0 Å apart. There, at one mean-value k-point, away from Γ, VASP relaxed 17 defect structures with PBEsol, and then, with r²SCAN+rVV10, the best at each charge that the defect held. A relaxation stops, often at its first step in the second functional, once it is predicted to gain under 4 meV more in the first or 8 meV in the second, and that gain is counted. One that runs out of steps may have up to 50 meV left. The size correction (after Kumagai and Oba) uses a static permittivity of 10.5 to 10.7 by axis. Of three sites it is on the one that is lowest at a charge of 0, by 0.00 and 0.00 eV in PBEsol. Its other charges were started only there, and on another site its levels may differ. Of the four sites that Cd has, only three were calculated.", "An electron that might trap itself beside it wasn't sought. Only the nearest neighbours are listed, so longer bonds may be left out.", "The remaining notes are on the crystal's structure and ground state.", "Without spin–orbit coupling, a narrow gap in r²SCAN+rVV10 of a compound of Sb, Te, Hg or Tl can be too wide as well as too narrow.", "With spin–orbit coupling a gap in r²SCAN+rVV10 is usually too narrow, so it needn't be nearer the real one than the gap without."], "values": {"host_band_gap_eV": 1.57, "stable_charges": [0], "transition_levels": [], "formation_energy_with_fermi_level_at_valence_band_top_eV": {"0": 0.01}, "formation_energy_with_fermi_level_in_mid_gap_eV": 0.01, "growth_for_these_energies": {"favours_the_defect": "most", "chemical_potentials_from_elements_at_0_K_eV": {"Zn": -0.04, "Cd": 0.0}, "in_equilibrium_with": ["the phases into which the crystal would decompose, in its place", "solid CdTe from the Materials Project", "solid ZnTe from the Materials Project"]}}, "structure": {"cell": {"a": 4.543, "c": 55.94}, "sites": [["Cd", "3a", 0, 0, 0], ["Cd", "3a", 0, 0, 0.1969], ["Cd", "3a", 0, 0, 0.4015], ["Cd", "3a", 0, 0, 0.5985], ["Zn", "3a", 0, 0, 0.7997], ["Te", "3a", 0, 0, 0.1465], ["Te", "3a", 0, 0, 0.3512], ["Te", "3a", 0, 0, 0.5482], ["Te", "3a", 0, 0, 0.7526], ["Te", "3a", 0, 0, 0.9497]], "relaxed_in": "r²SCAN+rVV10", "starting_structure": "a calculated one from the Alexandria database"}, "ground_state": {"method": "r²SCAN+rVV10", "program": "our DFT code", "energy_above_hull_meV_per_atom": 14, "magnetic_order": "none"}, "notes_on_the_results": {"notes": ["Aligned by the mean electrostatic potential, HSE06's valence-band top lies 0.23 eV below r²SCAN+rVV10's, and its conduction-band bottom 0.21 eV above r²SCAN+rVV10's, whose gap is 1.14 eV with the supercell's settings. These values leave out spin–orbit coupling, which narrows the ground state's gap by 0.26 eV. Unless it is said below, a deep level stays put while those edges move, so its depth changes by that edge's shift.", "The defect is neutral at every Fermi level, with no level in the gap.", "At a charge of 0, it has 4 Te at 2.66 Å, where Cd had 4 Te at 2.81 Å.", "These energies put the crystal 14 meV per atom above its competing phases of other formulas, which is within the functional's error, so it is taken as level with them, which narrows the chemical potentials' range or fixes them."]}, "run_times": {"this_property": ["Our DFT code, r²SCAN single point, 2 runs (10 atoms): 5 s (25 k-points) and 25 s (128 k-points) on 4 vCPUs.", "Our DFT code, r²SCAN single point with band energies (10 atoms, 25 k-points, bands at 35 k-points): 5 s on 16 vCPUs (AMD EPYC).", "Our DFT code, r²SCAN single point with band energies, 2 runs (10 atoms): 9 s (64 k-points, bands at 4 k-points) and 12 s (25 k-points, bands at 7 k-points) on 4 vCPUs (Intel Xeon 6975P-C).", "Our DFT code, HSE06 single point with band energies (10 atoms, 49 k-points, bands at 1 k-point): 85 s on 16 vCPUs (AMD EPYC).", "Our DFT code, r²SCAN DFPT Γ-point phonons, permittivity and Born charges with their ground state (10 atoms, 100 k-points, 200-point k-mesh for the density and further k-points of its own for the field's response): 9 s on one H100 GPU.", "pydefect, finite-size charge corrections, 13 runs: 2 to 3 s each on 4 vCPUs (AMD EPYC), summing to 33 s.", "Its runs, timed or not, include those on the perfect crystal, and any on an element, but not those behind its hull of competing phases."]}}